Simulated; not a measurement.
{"formula": "FeRh2Zn", "space_group": "P4/mmm", "property": "Bader charges", "method": {"name": "r²SCAN, with Bader's analysis of the density", "program": "our DFT code", "known_error": "In our tests on over 100 crystals, our DFT code's and VASP's mean charges of an element differed by 0.01 e in the median, and by about 0.3 e at most, in perchlorates, where our DFT code's match a calculation with all the electrons."}, "notes": ["A Bader charge is not an oxidation state: in a salt it's usually smaller, and in an alloy it also counts how the atoms share the space.", "Our own script averages the atoms' charges, and gives any maximum of the density on a bond between two like atoms of a non-metal or metalloid to those atoms.", "Electrons between the atoms, as in an electride, count as an atom's unless the density has a maximum there.", "The remaining notes are on the crystal's structure and ground state.", "r²SCAN puts the magnetic metals Cr, Fe and Co too low in energy beside many of their compounds, so one that has been made can seem unstable, most of all where that element is among its competing phases.", "r²SCAN can give a metal moments that are too large, or that the real one lacks, and can choose the wrong order."], "values": {"mean_charges_e": {"Fe": 0.73, "Rh": -0.58, "Zn": 0.43}, "mean_basin_volumes_Å3": {"Fe": 10.1, "Rh": 16.2, "Zn": 10.4}}, "structure": {"cell": {"a": 4.189, "c": 3.018}, "sites": [["Fe", "1a", 0, 0, 0], ["Rh", "2e", 0, 0.5, 0.5], ["Zn", "1c", 0.5, 0.5, 0]], "relaxed_in": "r²SCAN", "starting_structure": "a calculated one from the Open Quantum Materials Database"}, "ground_state": {"method": "r²SCAN", "program": "our DFT code", "energy_above_hull_meV_per_atom": 43, "magnetic_order": "antiferromagnetic"}, "notes_on_the_results": {"notes": ["The remaining notes are on the crystal's structure and ground state.", "The crystal lies 43 meV per atom above another structure of this formula, one from the Materials Project in space group Fm-3m."]}, "run_times": {"this_property": ["Our DFT code, r²SCAN single point with Bader charges (8 atoms, 1,920 k-points, spin-polarised): 48 s on 16 vCPUs (Intel Xeon)."]}}